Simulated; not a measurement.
{"series": "A free film of a compound in the phase wurtzite (P6₃mc) with (10-10) faces, 6 layers of cations thick, in a 2×1 cell, at its crystal's own lattice, with 1 × (H2O taken up) on each face of the cell", "what_changes": "the compound", "about": "These values are gathered from the members' own records, and the series may have further members that aren't given here. A pair of members is compared in the methods that have both. The methods disagree on it if two put it in opposite orders, each by more than any stated margin, and it's otherwise too close to tell if one is within that margin. Signs are counted likewise. A percentage is null where the mean size is within the margin. Agreement between methods doesn't show that they're right.", "quantities": [{"quantity": "the mean surface energy of its two faces, against free H2O at 0 K, in J/m²", "methods_and_checks": ["Single points, in VASP unless another code is named, on r²SCAN+rVV10 structures that the learned potential PET-MAD searched, at 0 K with static nuclei. One-shot HSE06 is HSE06's energy and levels on r²SCAN+rVV10's orbitals, without self-consistency. r²SCAN+rVV10's adsorption energies of water, with no vibrations, against 10 heats measured on oxides' powders: 39% off on average (our mark is 25%), and 10 are too large in size; the changes between them are 59% off (mark 50%), and 26 of 33 go the right way. This missed our marks. r²SCAN+rVV10's adsorption energies of water and ammonia, with no vibrations, against 6 from thermal desorption off single faces of TiO2 and MgO: 24% off on average (our mark is 25%), and 5 are too large in size; the changes between them are 40% off (mark 50%), and 6 of 6 go the right way. This met our marks. r²SCAN+rVV10's surface energies with water, against 7 measured on powders: 62% off on average (our mark is 25%), and 0 are too large in size; the changes between them are 92% off (mark 50%), and 13 of 17 go the right way. This missed our marks. A search with twice the effort, from another seed, found a lower form, by over 0.02 J/m², in 3 of 34 films with an ending or moved ions that keep their phase. The largest gain was 0.09 J/m², or 8% of their mean surface energy. The records give the forms so found, but a film with no such start may have missed as much."], "members": [{"member": "AlN", "r²SCAN+rVV10": 0.582, "r²SCAN": 0.442, "PBEsol": 0.451, "LDA": 0.431, "one-shot HSE06": 0.487}, {"member": "GaN", "r²SCAN+rVV10": 0.785, "r²SCAN": 0.62, "PBEsol": 0.633, "LDA": 0.657, "one-shot HSE06": 0.651}, {"member": "ZnO", "r²SCAN+rVV10": 0.642, "r²SCAN": 0.515, "PBEsol": 0.418, "LDA": 0.41, "one-shot HSE06": 0.452}], "agreement": {"margin": 0.02, "all methods": {"on_each_member's_sign": {"agree": 3, "disagree": 0}, "on_each_pair's_order": {"agree": 2, "disagree": 1}}, "r²SCAN against r²SCAN+rVV10": {"on_each_member's_sign": {"agree": 3, "disagree": 0}, "on_each_pair's_order": {"agree": 3, "disagree": 0}, "mean_difference": -0.144, "mean_absolute_difference_as_percent_of_the_mean_size": 21.5, "mean_absolute_difference_in_changes_between_members_as_percent_of_their_mean_size": 18.7}, "PBEsol against r²SCAN+rVV10": {"on_each_member's_sign": {"agree": 3, "disagree": 0}, "on_each_pair's_order": {"agree": 2, "disagree": 1}, "mean_difference": -0.169, "mean_absolute_difference_as_percent_of_the_mean_size": 25.2, "mean_absolute_difference_in_changes_between_members_as_percent_of_their_mean_size": 45.8}, "LDA against r²SCAN+rVV10": {"on_each_member's_sign": {"agree": 3, "disagree": 0}, "on_each_pair's_order": {"agree": 2, "disagree": 1}, "mean_difference": -0.17, "mean_absolute_difference_as_percent_of_the_mean_size": 25.4, "mean_absolute_difference_in_changes_between_members_as_percent_of_their_mean_size": 51.2}, "one-shot HSE06 against r²SCAN+rVV10": {"on_each_member's_sign": {"agree": 3, "disagree": 0}, "on_each_pair's_order": {"agree": 2, "disagree": 1}, "mean_difference": -0.14, "mean_absolute_difference_as_percent_of_the_mean_size": 20.9, "mean_absolute_difference_in_changes_between_members_as_percent_of_their_mean_size": 46.8}}}, {"quantity": "the film's energy over the compound's usual crystal, against free H2O at 0 K, in meV per cation", "methods_and_checks": ["Single points, in VASP unless another code is named, on r²SCAN+rVV10 structures that the learned potential PET-MAD searched, at 0 K with static nuclei. One-shot HSE06 is HSE06's energy and levels on r²SCAN+rVV10's orbitals, without self-consistency. r²SCAN+rVV10's adsorption energies of water, with no vibrations, against 10 heats measured on oxides' powders: 39% off on average (our mark is 25%), and 10 are too large in size; the changes between them are 59% off (mark 50%), and 26 of 33 go the right way. This missed our marks. r²SCAN+rVV10's adsorption energies of water and ammonia, with no vibrations, against 6 from thermal desorption off single faces of TiO2 and MgO: 24% off on average (our mark is 25%), and 5 are too large in size; the changes between them are 40% off (mark 50%), and 6 of 6 go the right way. This met our marks. r²SCAN+rVV10's surface energies with water, against 7 measured on powders: 62% off on average (our mark is 25%), and 0 are too large in size; the changes between them are 92% off (mark 50%), and 13 of 17 go the right way. This missed our marks. A search with twice the effort, from another seed, found a lower form, by over 0.02 J/m², in 3 of 34 films with an ending or moved ions that keep their phase. The largest gain was 0.09 J/m², or 8% of their mean surface energy. The records give the forms so found, but a film with no such start may have missed as much."], "members": [{"member": "AlN", "r²SCAN+rVV10": 93.3, "r²SCAN": 70.9, "PBEsol": 72.3, "LDA": 69.0, "one-shot HSE06": 78.1}, {"member": "GaN", "r²SCAN+rVV10": 134.9, "r²SCAN": 106.5, "PBEsol": 108.9, "LDA": 113.0, "one-shot HSE06": 111.9}, {"member": "ZnO", "r²SCAN+rVV10": 112.2, "r²SCAN": 90.0, "PBEsol": 73.0, "LDA": 71.6, "one-shot HSE06": 79.0}], "agreement": {"margin": 3.0, "all methods": {"on_each_member's_sign": {"agree": 3, "disagree": 0}, "on_each_pair's_order": {"agree": 2, "disagree": 0, "too_close_to_tell": 1}}, "r²SCAN against r²SCAN+rVV10": {"on_each_member's_sign": {"agree": 3, "disagree": 0}, "on_each_pair's_order": {"agree": 3, "disagree": 0}, "mean_difference": -24.3, "mean_absolute_difference_as_percent_of_the_mean_size": 21.4, "mean_absolute_difference_in_changes_between_members_as_percent_of_their_mean_size": 14.9}, "PBEsol against r²SCAN+rVV10": {"on_each_member's_sign": {"agree": 3, "disagree": 0}, "on_each_pair's_order": {"agree": 2, "disagree": 0, "too_close_to_tell": 1}, "mean_difference": -28.7, "mean_absolute_difference_as_percent_of_the_mean_size": 25.3, "mean_absolute_difference_in_changes_between_members_as_percent_of_their_mean_size": 43.8}, "LDA against r²SCAN+rVV10": {"on_each_member's_sign": {"agree": 3, "disagree": 0}, "on_each_pair's_order": {"agree": 2, "disagree": 0, "too_close_to_tell": 1}, "mean_difference": -28.9, "mean_absolute_difference_as_percent_of_the_mean_size": 25.5, "mean_absolute_difference_in_changes_between_members_as_percent_of_their_mean_size": 45.0}, "one-shot HSE06 against r²SCAN+rVV10": {"on_each_member's_sign": {"agree": 3, "disagree": 0}, "on_each_pair's_order": {"agree": 2, "disagree": 0, "too_close_to_tell": 1}, "mean_difference": -23.8, "mean_absolute_difference_as_percent_of_the_mean_size": 21.0, "mean_absolute_difference_in_changes_between_members_as_percent_of_their_mean_size": 43.3}}}, {"quantity": "the film's gap, in eV", "methods_and_checks": ["Single points, in VASP unless another code is named, on r²SCAN+rVV10 structures that the learned potential PET-MAD searched, at 0 K with static nuclei. One-shot HSE06 is HSE06's energy and levels on r²SCAN+rVV10's orbitals, without self-consistency. The crystals' ionisation energies in HSE06, one-shot or self-consistent, against 9 from photoemission on oxides and GaN: 7% off on average (our mark is 10%), and 3 are too large in size; the changes between them are 71% off (mark 50%), and 24 of 27 go the right way. This missed our marks. A search with twice the effort, from another seed, found a lower form, by over 0.02 J/m², in 3 of 34 films with an ending or moved ions that keep their phase. The largest gain was 0.09 J/m², or 8% of their mean surface energy. The records give the forms so found, but a film with no such start may have missed as much. With hydrogen on the faces, the levels depend on which of several nearly tied arrangements is lowest. In 33 of our first 94 watered films with several forms, those within 0.1 eV of each other differed by over 0.5 eV in the vacuum's step, and by up to 1.9 eV, or 30% of an ionisation energy. One-shot gaps are wider than self-consistent ones by 10% in TiO2, 32% in CeO2, and within 5% of them in our other compounds that had both."], "members": [{"member": "AlN", "r²SCAN+rVV10": 3.23, "one-shot HSE06": 3.9}, {"member": "GaN", "r²SCAN+rVV10": 2.06, "one-shot HSE06": 2.94}, {"member": "ZnO", "r²SCAN+rVV10": 1.47, "one-shot HSE06": 2.83}], "agreement": {"margin": 0.05, "one-shot HSE06 against r²SCAN+rVV10": {"on_each_member's_sign": {"agree": 3, "disagree": 0}, "on_each_pair's_order": {"agree": 3, "disagree": 0}, "mean_difference": 0.97, "mean_absolute_difference_as_percent_of_the_mean_size": 43.0, "mean_absolute_difference_in_changes_between_members_as_percent_of_their_mean_size": 39.2}}}, {"quantity": "the crystal's ionisation energy through the film's faces, as their mean, in eV", "methods_and_checks": ["Single points, in VASP unless another code is named, on r²SCAN+rVV10 structures that the learned potential PET-MAD searched, at 0 K with static nuclei. One-shot HSE06 is HSE06's energy and levels on r²SCAN+rVV10's orbitals, without self-consistency. The crystals' ionisation energies in HSE06, one-shot or self-consistent, against 9 from photoemission on oxides and GaN: 7% off on average (our mark is 10%), and 3 are too large in size; the changes between them are 71% off (mark 50%), and 24 of 27 go the right way. This missed our marks. A search with twice the effort, from another seed, found a lower form, by over 0.02 J/m², in 3 of 34 films with an ending or moved ions that keep their phase. The largest gain was 0.09 J/m², or 8% of their mean surface energy. The records give the forms so found, but a film with no such start may have missed as much. With hydrogen on the faces, the levels depend on which of several nearly tied arrangements is lowest. In 33 of our first 94 watered films with several forms, those within 0.1 eV of each other differed by over 0.5 eV in the vacuum's step, and by up to 1.9 eV, or 30% of an ionisation energy. One-shot gaps are wider than self-consistent ones by 10% in TiO2, 32% in CeO2, and within 5% of them in our other compounds that had both."], "members": [{"member": "AlN", "r²SCAN+rVV10": 4.75, "one-shot HSE06": 5.31}, {"member": "GaN", "r²SCAN+rVV10": 4.52, "one-shot HSE06": 5.07}, {"member": "ZnO", "r²SCAN+rVV10": 5.91, "one-shot HSE06": 6.97}], "agreement": {"margin": 0.05, "one-shot HSE06 against r²SCAN+rVV10": {"on_each_member's_sign": {"agree": 3, "disagree": 0}, "on_each_pair's_order": {"agree": 3, "disagree": 0}, "mean_difference": 0.723, "mean_absolute_difference_as_percent_of_the_mean_size": 14.3, "mean_absolute_difference_in_changes_between_members_as_percent_of_their_mean_size": 36.7}}}, {"quantity": "the energy of the change from the bare film, against free H2O at 0 K, in eV for each (H2O taken up)", "methods_and_checks": ["Single points, in VASP unless another code is named, on r²SCAN+rVV10 structures that the learned potential PET-MAD searched, at 0 K with static nuclei. One-shot HSE06 is HSE06's energy and levels on r²SCAN+rVV10's orbitals, without self-consistency. r²SCAN+rVV10's adsorption energies of water, with no vibrations, against 10 heats measured on oxides' powders: 39% off on average (our mark is 25%), and 10 are too large in size; the changes between them are 59% off (mark 50%), and 26 of 33 go the right way. This missed our marks. r²SCAN+rVV10's adsorption energies of water and ammonia, with no vibrations, against 6 from thermal desorption off single faces of TiO2 and MgO: 24% off on average (our mark is 25%), and 5 are too large in size; the changes between them are 40% off (mark 50%), and 6 of 6 go the right way. This met our marks. r²SCAN+rVV10's surface energies with water, against 7 measured on powders: 62% off on average (our mark is 25%), and 0 are too large in size; the changes between them are 92% off (mark 50%), and 13 of 17 go the right way. This missed our marks. A search with twice the effort, from another seed, found a lower form, by over 0.02 J/m², in 3 of 34 films with an ending or moved ions that keep their phase. The largest gain was 0.09 J/m², or 8% of their mean surface energy. The records give the forms so found, but a film with no such start may have missed as much."], "members": [{"member": "AlN", "r²SCAN+rVV10": -3.967, "r²SCAN": -3.861, "PBEsol": -3.664, "LDA": -3.913, "one-shot HSE06": -3.613}, {"member": "GaN", "r²SCAN+rVV10": -2.703, "r²SCAN": -2.591, "PBEsol": -2.347, "LDA": -2.595, "one-shot HSE06": -2.352}, {"member": "ZnO", "r²SCAN+rVV10": -1.364, "r²SCAN": -1.263, "PBEsol": -1.22, "LDA": -1.518, "one-shot HSE06": -1.167}], "agreement": {"margin": 0.03, "all methods": {"on_each_member's_sign": {"agree": 3, "disagree": 0}, "on_each_pair's_order": {"agree": 3, "disagree": 0}}, "r²SCAN against r²SCAN+rVV10": {"on_each_member's_sign": {"agree": 3, "disagree": 0}, "on_each_pair's_order": {"agree": 3, "disagree": 0}, "mean_difference": 0.106, "mean_absolute_difference_as_percent_of_the_mean_size": 4.0, "mean_absolute_difference_in_changes_between_members_as_percent_of_their_mean_size": 0.4}, "PBEsol against r²SCAN+rVV10": {"on_each_member's_sign": {"agree": 3, "disagree": 0}, "on_each_pair's_order": {"agree": 3, "disagree": 0}, "mean_difference": 0.268, "mean_absolute_difference_as_percent_of_the_mean_size": 10.0, "mean_absolute_difference_in_changes_between_members_as_percent_of_their_mean_size": 8.1}, "LDA against r²SCAN+rVV10": {"on_each_member's_sign": {"agree": 3, "disagree": 0}, "on_each_pair's_order": {"agree": 3, "disagree": 0}, "mean_difference": 0.00267, "mean_absolute_difference_as_percent_of_the_mean_size": 3.9, "mean_absolute_difference_in_changes_between_members_as_percent_of_their_mean_size": 10.1}, "one-shot HSE06 against r²SCAN+rVV10": {"on_each_member's_sign": {"agree": 3, "disagree": 0}, "on_each_pair's_order": {"agree": 3, "disagree": 0}, "mean_difference": 0.301, "mean_absolute_difference_as_percent_of_the_mean_size": 11.2, "mean_absolute_difference_in_changes_between_members_as_percent_of_their_mean_size": 6.0}}}, {"quantity": "the mean surface stress, in N/m", "methods_and_checks": ["Single points, in VASP unless another code is named, on r²SCAN+rVV10 structures that the learned potential PET-MAD searched, at 0 K with static nuclei. One-shot HSE06 is HSE06's energy and levels on r²SCAN+rVV10's orbitals, without self-consistency. It hasn't been checked against measurements. A search with twice the effort, from another seed, found a lower form, by over 0.02 J/m², in 3 of 34 films with an ending or moved ions that keep their phase. The largest gain was 0.09 J/m², or 8% of their mean surface energy. The records give the forms so found, but a film with no such start may have missed as much."], "members": [{"member": "AlN", "r²SCAN+rVV10": 2.37}, {"member": "GaN", "r²SCAN+rVV10": 1.81}, {"member": "ZnO", "r²SCAN+rVV10": -0.11}]}, {"quantity": "the polar shift in the film's middle, as a percentage of the crystal's", "methods_and_checks": ["Single points, in VASP unless another code is named, on r²SCAN+rVV10 structures that the learned potential PET-MAD searched, at 0 K with static nuclei. One-shot HSE06 is HSE06's energy and levels on r²SCAN+rVV10's orbitals, without self-consistency. It hasn't been checked against measurements. A search with twice the effort, from another seed, found a lower form, by over 0.02 J/m², in 3 of 34 films with an ending or moved ions that keep their phase. The largest gain was 0.09 J/m², or 8% of their mean surface energy. The records give the forms so found, but a film with no such start may have missed as much. With hydrogen on the faces, the levels depend on which of several nearly tied arrangements is lowest. In 33 of our first 94 watered films with several forms, those within 0.1 eV of each other differed by over 0.5 eV in the vacuum's step, and by up to 1.9 eV, or 30% of an ionisation energy."], "members": [{"member": "AlN", "r²SCAN+rVV10": 100.0}, {"member": "GaN", "r²SCAN+rVV10": 100.0}, {"member": "ZnO", "r²SCAN+rVV10": 100.0}]}]}